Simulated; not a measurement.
{"formula": "Rb2Ce2USe6", "space_group": "C2/m", "property": "orbital make-up of the electronic states", "method": {"name": "r²SCAN+rVV10, with Löwdin's projections of the states", "program": "our DFT code", "known_error": "In our tests on 61 crystals, our DFT code and VASP agreed within 0.05 eV on a centre and 1 point on a share nine times in ten, but another choice of orbitals often changes a share by 10 to 60% of itself, and typically moves a centre by 0.1 eV, or by 0.3 for an early metal's d and 0.7 for a metal's p."}, "notes": ["Our DFT code projects the states on free atoms' orbitals, made orthogonal by Löwdin's method, and our own script averages over energy, so counts and shares are approximate.", "The remaining notes are on the crystal's structure and ground state.", "r²SCAN leaves the 4f electron of trivalent Ce at the Fermi level, which can make an insulator a metal. A partly filled 4f shell has several states in r²SCAN, and a calculation can end in one that is up to 0.1 eV per atom above the lowest.", "A partly filled 5f shell has several states in r²SCAN, and a calculation can end in one that is up to 0.1 eV per atom above the lowest, with another gap and another ranking of the magnetic orders.", "The ground state's moments on uranium are the spins alone, without the orbital moments that spin–orbit coupling brings. The real moments on uranium, and their order, may be quite different, or they may vanish.", "r²SCAN puts the filled 5f levels of uranium too high and the empty ones too low, so the real gap may be much wider than r²SCAN's.", "r²SCAN+rVV10 can choose the wrong magnetic order, or give one to a crystal that really has none."], "caution": "The crystal's structure or ground state is in some doubt; see the notes after the results.", "structure": {"cell": {"a": 7.477, "b": 12.903, "c": 8.365, "beta": 107.69}, "sites": [["Rb", "4g", 0, 0.1701, 0], ["Ce", "4h", 0, 0.3336, 0.5], ["U", "2c", 0, 0, 0.5], ["Se", "4i", 0.2517, 0, 0.304], ["Se", "8j", 0.2269, 0.1613, 0.6965]], "relaxed_in": "r²SCAN+rVV10", "starting_structure": "a calculated one from the Alexandria database"}, "values": {"filled_shells": null, "shares_of_the_band_edges_percent": null}, "ground_state": {"method": "r²SCAN+rVV10", "program": "our DFT code", "energy_above_hull_meV_per_atom": 25, "magnetic_order": "ferromagnetic", "kind_of_order_is_decided_in_this_method": false}, "notes_on_the_results": {"notes": ["A run for this analysis departs from the ground state's: a moment differs by 2.01 μB. So one of the two isn't converged, or they are in different states. For that reason its figures, which follow, don't count as the crystal's values. Filled states per atom, of the shells that this analysis covers, with their centre, and in brackets their mean energies around the 10% and the 90% mark: Rb 4p, 6.0 electrons at −11.66 eV (−12.01 to −11.52); Ce 5d, 1.7 electrons at −3.74 eV (−11.52 to −2.32); Ce 4f, 1.2 electrons at −0.23 eV (−2.10 to 0.00); U 6d, 2.3 electrons at −4.38 eV (−12.85 to −2.64); U 5f, 2.8 electrons at −1.22 eV (−2.47 to −0.65); Se 4p, 4.7 electrons at −2.71 eV (−3.68 to −1.91). Energies are from the valence-band top, and states are counted down to −12 eV, or −17 for Rb 4p, Ce 5d, U 6d and Se 4p. A shell may have gaps between its marks, and a little weight in a distant band can pull either one far out. The d shells of Ce and U are wide enough to take in part of their neighbours' states, so their counts can be too high. The highest energy at which Rb 4p holds most of the states is −11.38 eV, and the next band begins 7.10 eV above that. In reality the 5f states of U are much changed by spin–orbit coupling and by correlation, which are left out, so their figures are only a rough guide.", "A run for this analysis departs from the ground state's: a moment differs by 2.01 μB. So one of the two isn't converged, or they are in different states. For that reason its figures, which follow, don't count as the crystal's values. States within 0.3 eV of the valence-band top: 99% Ce 4f. The highest filled state itself is 99% Ce 4f. States within 0.3 eV of the conduction-band bottom: 77% U 5f, 11% Se 4p, 6% Ce 4f, 4% Ce 5d and 3% in other orbitals. The lowest empty state itself is 78% U 5f, 11% Ce 5d, 7% Se 4p and 2% Ce 4f. The analysis covers only Ce 5d, Ce 4f, U 6d, U 5f and Se 4p, so any other shell, such as the s of Rb, Ce and U, counts among the other orbitals, however large its part. The other spin's edge lies 1.62 eV below the top and 0.83 eV above the bottom. The top and the bottom have the same spin. In reality the 5f states of U are much changed by spin–orbit coupling and by correlation, which are left out, so their figures are only a rough guide.", "The remaining notes are on the crystal's structure and ground state.", "The magnetic order is undecided, since no other order was obtained on this structure."]}, "run_times": {"this_property": ["Our DFT code, r²SCAN+rVV10 single point with density of states, with its SCF unconverged, 2 runs (22 atoms, 280-point k-mesh for the density of states, spin-polarised): 17 min (48 k-points) and 43 min (144 k-points) on 16 vCPUs (Intel Xeon).", "Our DFT code, r²SCAN+rVV10 single point with density of states, 2 runs (22 atoms, 280-point k-mesh for the density of states, spin-polarised): 36 min (48 k-points) and 60 min (144 k-points) on 32 vCPUs (Intel Xeon).", "Together these used 67 vCPU-hours."]}}